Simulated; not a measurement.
{"reaction": "SiH3(iPr-amd) → SiH3 + iPr-amd", "what": "Loss of iPr-amd from (N,N'-diisopropylacetamidinato)silane as a radical, in the gas", "ligands": {"iPr-amd": "N,N'-diisopropylacetamidinato"}, "about": "Each species is calculated as one uncharged molecule in vacuum, in its lowest form found, whatever its form in a real solid, liquid or vapour. Molecules are chosen to fill series, and some have never been made.", "series": ["Loss of X from SiH3X as a radical, in the gas", "Loss of iPr-amd from Si(iPr-amd)Z3 as a radical, in the gas"], "method": {"program": "The DFT code, in Gaussian basis sets, with all electrons and scalar relativity (X2C).", "structures": "Shapes, conformers and spins were searched with the learned potential OrbMol-v2. The lowest few of each spin were then relaxed in PBE0-D3(BJ), which also gave the harmonic vibrations. That used x2c-TZVPPall on C and H, and the energies' basis on other atoms.", "energies": "Single points on those structures, each with a search for lower electronic states, in x2c-TZVPPall (quadruple zeta from K on) with added diffuse functions, and with no counterpoise correction. Open shells are unrestricted, and so is a singlet where that lowers it. Each species has the spin that is lowest in ωB97M-V, which is the main method. ωB97M(2) is a double hybrid.", "CCSD(T)": "On restricted Hartree–Fock orbitals, in x2c-TZVPPall, plus MP2's change on going to x2c-QZVPPall with added diffuse functions. Hf to Hg instead have cc-pwCVTZ-PP and cc-pwCVQZ-PP, with core potentials. The valence is correlated, with any shells just under it, and the rest is frozen. It isn't extrapolated to a complete basis.", "thermal_terms": "An ideal gas at 1 bar, of rigid rotors with PBE0-D3(BJ)'s unscaled harmonic vibrations. The entropy of modes under about 100 cm⁻¹ is damped by Grimme's formula. Only one conformer counts, so entropies and free energies of floppy molecules are rough. All the methods share these terms, and the spin–orbit shift.", "charges_and_bond_orders": "Intrinsic charges and spin populations come from the DFT code's own form of intrinsic atomic orbitals, and bond orders are Wiberg–Mayer indices in similar orbitals.", "spin_orbit_coupling": "Only degenerate radicals' first-order lowering is counted, from their PBE0 orbitals, or for a free atom from the DFT code's built-in PBE atom."}, "check_against_measurements": "This reaction counts as unchecked, as the check had too few cases like it. On 36 measured main-group bond enthalpies (nearly all to H, halogens or alkyls, and none of them to Ga or In), ωB97M-V is off by a mean of 10 kJ/mol (3.1%), and passes the marks that were set beforehand.", "check_of_the_search": "Of 139 random reactions that were searched again, with 2.5 times the effort and other random starts, 0 of 263 species and 2 of 32 saddles came out over 4 kJ/mol lower. The largest fall in a barrier was 41 kJ/mol (13%). The reaction enthalpies moved by a mean of 0.1 kJ/mol (0.04%). That leaves out 1 whose repeat hadn't ended.", "products_less_reactants": {"enthalpy_at_298_K_kJ_per_mol": {"ωB97M-V": 385.7, "PBE0-D3(BJ)": 365.1, "r²SCAN-D4": 346.5, "ωB97M(2)": 386.5, "CCSD(T)": 378.8}, "agreement": "The 5 values agree on its sign. They span 40 kJ/mol, or 10% of ωB97M-V's.", "its_parts_kJ_per_mol": {"ωB97M-V electronic energy": 403.1, "spin–orbit shift": 0.0, "PBE0-D3(BJ) zero-point energy": -22.2, "heating to 298 K": 4.8}, "PBE0-D3(BJ)_entropy_at_298_K_J_per_mol_K": 184, "ωB97M-V_Gibbs_energy_at_1_bar_kJ_per_mol": {"298 K": 331, "500 K": 293, "700 K": 255}, "D3(BJ)_dispersion's_part_of_PBE0's_value_kJ_per_mol": 16.3}, "the_broken_bond_in_PBE0-D3(BJ)": {"ligand": "iPr-amd", "binds": "by 1 of its 2 possible donor atoms", "distances_Å": {"Si–N": [1.771, 2.461]}, "sum_of_those_bonds'_orders": 0.91, "relaxed_force_constant_N_per_m": 323, "ligand's_intrinsic_charge_e": -0.31, "ligand's_Bader_charge_e": -0.76, "electronic_energy_to_part_the_unrelaxed_fragments_kJ_per_mol": 423, "their_relaxation_afterwards_kJ_per_mol": {"the rest": -4, "the ligand": -39}}, "ceilings_on_the_rate": {"method": "A rough ceiling, as no path was searched: the equilibrium constant, times the rate at which the two products would rejoin if every collision of hard spheres 5 Å across did so, and at most kT/h. A barrier to rejoining, a change of spin or the need to line up makes the real rate lower, perhaps by powers of ten. It's the forward rate alone, in the high-pressure limit, so a small molecule at a reactor's pressure can be far slower, and a surface far faster. The rates aren't checked against measurements, and an error of 10 kJ/mol changes one 8-fold at 300 °C. The methods share their entropies, whose error can be tenfold too, and isn't in the spread.", "200 °C": {"log10_of_the_rate_per_s": {"ωB97M-V": -23.0, "PBE0-D3(BJ)": -20.7, "r²SCAN-D4": -18.7, "ωB97M(2)": -23.1, "CCSD(T)": -22.2}, "spread_across_methods_in_powers_of_ten": 4.4, "in_ωB97M-V": {"set_by": "the products' parting", "ΔH_kJ_per_mol": 386, "log10_of_the_prefactor_of_exp(−ΔH/RT)_per_s": 19.6}}, "300 °C": {"log10_of_the_rate_per_s": {"ωB97M-V": -15.6, "PBE0-D3(BJ)": -13.7, "r²SCAN-D4": -12.0, "ωB97M(2)": -15.7, "CCSD(T)": -14.9}, "spread_across_methods_in_powers_of_ten": 3.6, "in_ωB97M-V": {"set_by": "the products' parting", "ΔH_kJ_per_mol": 385, "log10_of_the_prefactor_of_exp(−ΔH/RT)_per_s": 19.5}}, "400 °C": {"log10_of_the_rate_per_s": {"ωB97M-V": -10.4, "PBE0-D3(BJ)": -8.8, "r²SCAN-D4": -7.3, "ωB97M(2)": -10.4, "CCSD(T)": -9.8}, "spread_across_methods_in_powers_of_ten": 3.1, "in_ωB97M-V": {"set_by": "the products' parting", "ΔH_kJ_per_mol": 384, "log10_of_the_prefactor_of_exp(−ΔH/RT)_per_s": 19.5}}}, "species": [{"species": "SiH3(iPr-amd)", "name": "(N,N'-diisopropylacetamidinato)silane", "formula": "C8H20N2Si", "spin": "singlet", "starts_relaxed": {"by the learned potential": 40, "by DFT, until clearly higher": 3}, "in_PBE0-D3(BJ)": {"bonds_to_the_centre": [{"ligand": "H", "count": 2, "distances_Å": {"Si–H": 1.481}, "bond_order": 0.93, "relaxed_force_constant_N_per_m": 283, "ligand's_intrinsic_charge_e": -0.13}, {"ligand": "H", "count": 1, "distances_Å": {"Si–H": 1.497}, "bond_order": 0.89, "relaxed_force_constant_N_per_m": 259, "ligand's_intrinsic_charge_e": -0.18}, {"ligand": "iPr-amd", "count": 1, "binds": "by 1 of its 2 possible donor atoms", "distances_Å": {"Si–N": [1.771, 2.461]}, "sum_of_those_bonds'_orders": 0.91, "relaxed_force_constant_N_per_m": 323, "ligand's_intrinsic_charge_e": -0.31}], "angles_degrees": {"H–Si–H": [105, 113], "H–Si–N": [102, 115]}, "centre's_charge_e": {"intrinsic": 0.76, "Bader": 2.82}, "dipole_moment_D": 3.18, "highest_filled_level_eV": -6.26, "orbital_gap_eV": 5.91, "zero_point_energy_kJ_per_mol": 710.4, "entropy_at_298_K_J_per_mol_K": 501, "strongest_harmonic_infrared_bands_[cm⁻¹,km/mol]": [[971, 198], [1453, 299], [1710, 375], [2153, 202], [2231, 192]], "atoms_Å": "Si 0.000 0.000 0.000; H -0.640 -0.988 -0.899; H -0.304 -0.237 1.430; H -0.639 1.313 -0.332; C 1.734 1.930 -2.217; C 2.283 1.572 -0.843; C 2.094 2.708 0.153; N 1.705 0.330 -0.348; C 2.421 -0.805 -0.072; C 3.904 -0.827 -0.265; N 1.681 -1.765 0.341; C 2.155 -3.079 0.690; C 1.276 -3.633 1.800; C 2.131 -3.989 -0.532; H 0.661 2.119 -2.166; H 2.219 2.830 -2.601; H 1.903 1.117 -2.925; H 3.356 1.405 -0.952; H 1.034 2.923 0.295; H 2.580 3.618 -0.204; H 2.520 2.446 1.123; H 4.389 -0.052 0.331; H 4.157 -0.645 -1.311; H 4.316 -1.791 0.021; H 3.186 -3.041 1.069; H 1.303 -2.982 2.674; H 0.241 -3.696 1.460; H 1.606 -4.631 2.097; H 1.119 -4.034 -0.941; H 2.792 -3.613 -1.315; H 2.446 -5.002 -0.273"}}, {"species": "SiH3", "name": "silyl radical", "formula": "H3Si", "spin": "doublet", "⟨S²⟩_in_ωB97M-V": 0.751, "starts_relaxed": {"by the learned potential": 16, "by DFT, until clearly higher": 3}, "in_PBE0-D3(BJ)": {"bonds_to_the_centre": [{"ligand": "H", "count": 3, "distances_Å": {"Si–H": 1.485}, "bond_order": 0.98, "relaxed_force_constant_N_per_m": 282, "ligand's_intrinsic_charge_e": -0.1}], "angles_degrees": {"H–Si–H": [111]}, "centre's_charge_e": {"intrinsic": 0.3, "Bader": 2.0}, "centre's_intrinsic_spin_population": 1.01, "dipole_moment_D": 0.01, "highest_filled_level_eV": -6.4, "orbital_gap_eV": 3.84, "zero_point_energy_kJ_per_mol": 55.4, "entropy_at_298_K_J_per_mol_K": 217, "strongest_harmonic_infrared_bands_[cm⁻¹,km/mol]": [[746, 54], [925, 114], [2195, 7], [2235, 209]], "atoms_Å": "Si 0.000 0.000 0.000; H 1.078 -0.775 -0.666; H 0.330 1.447 0.047; H -0.283 -0.531 1.358"}}, {"species": "iPr-amd", "name": "the neutral radical of the N,N'-diisopropylacetamidinato ligand", "formula": "C8H17N2", "smiles": "CC([N]C(C)C)=NC(C)C", "spin": "doublet", "⟨S²⟩_in_ωB97M-V": 0.785}], "run_times": ["search over shapes, conformers and spins, with the learned potential OrbMol-v2, 3 runs (4 to 31 atoms): 11 to 145 s each on 4 vCPUs (AMD EPYC).", "PBE0-D3(BJ) relaxations and vibrations, in the DFT code (31 atoms): 216 s on 16 vCPUs (AMD EPYC).", "single points in four functionals, with PBE0's charges and bond orders, in the DFT code (31 atoms): 142 s on 16 vCPUs (AMD EPYC).", "PBE0-D3(BJ) relaxations and vibrations, in the DFT code (4 atoms): 10 s on 4 vCPUs (AMD EPYC).", "single points in four functionals, with PBE0's charges and bond orders, in the DFT code (4 atoms): 11 s on 4 vCPUs (AMD EPYC).", "PBE0-D3(BJ) relaxations and vibrations, in the DFT code (27 atoms): 157 s on 8 vCPUs (AMD EPYC).", "single points in four functionals, with PBE0's charges and bond orders, in the DFT code (27 atoms): 99 s on 8 vCPUs (AMD EPYC).", "CCSD(T) in a triple-zeta basis, and MP2 in a quadruple-zeta one, in the DFT code, 2 runs (27 to 31 atoms): 39 to 72 s each on one H200.", "CCSD(T) in a triple-zeta basis, and MP2 in a quadruple-zeta one, in the DFT code (4 atoms): 4 s on 4 vCPUs (AMD EPYC).", "PBE0-D3(BJ) single points of the two unrelaxed fragments, in the DFT code (27 atoms): 16 s on 8 vCPUs (AMD EPYC)."]}